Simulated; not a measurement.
{"formula": "ZrSiS", "space_group": "P4/nmm", "property": "the phonon spectrum, its stability, and the vibrational entropy and zero-point energy", "method": {"name": "harmonic phonons, starting from the crystal as relaxed in r²SCAN", "program": "dft", "settings": {"functional": "r2SCAN"}, "run_in": "r²SCAN", "by_quantity": ["standard entropy: r²SCAN, harmonic, at 298 K", "heat capacity: r²SCAN, harmonic, at constant volume, at 298 K", "highest phonon at Γ without LO–TO splitting: r²SCAN, harmonic"], "in_general": "Force constants come from frozen waves, after relaxing the crystal again if the functional is another, and the LO–TO splitting from Born charges. Anharmonicity is left out, so a structure that heat keeps stable can have imaginary modes. Soft modes depend strongly on the cell, and therefore on the functional. Nine in ten simple crystals' entropies lie within 6% of measured ones (76 tests; CRC Handbook; Robie and Hemingway, 1995). The DFT code gives the forces and Born charges. Our own scripts find the force constants and frequencies at the calculated wavevectors. phonopy interpolates between them, and the scripts sum over its modes."}, "notes": ["Harmonic phonons with r²SCAN, by frozen waves at 8 distinct wavevectors, interpolated by phonopy from a superlattice that is at least 10 Å across. The electrons are smeared by 0.15 eV, which weakens any anomaly that comes from the Fermi surface.", "Dispersion: every mode's frequency in cm⁻¹ along three lines from Γ, in the reciprocal axes of the conventional cell, up to the wave that doubles the primitive cell. A point with * is interpolated."], "structure": {"origin_choice": 2, "cell": {"a": 3.549, "c": 8.145}, "sites": [["Zr", "2c", 0.25, 0.25, 0.2684], ["Si", "2a", 0.75, 0.25, 0], ["S", "2c", 0.25, 0.25, 0.6228]], "relaxed_in": "r²SCAN", "starting_structure": "a measured one from the Crystallography Open Database"}, "values": {"has_no_imaginary_phonon_by_r²SCAN": true, "lowest_optical_phonon_at_Γ_(negative_if_imaginary)_by_r²SCAN_in_cm⁻¹": 133, "highest_phonon_at_Γ_without_the_LO_shift_by_r²SCAN_in_cm⁻¹": 345, "lowest_phonon_among_the_waves_that_double_the_cell_(negative_if_imaginary)_by_r²SCAN_in_cm⁻¹": 75, "most_imaginary_phonon_(negative_or_0_if_there_is_none)_by_r²SCAN_in_cm⁻¹": 0, "top_of_the_phonon_spectrum_by_r²SCAN_in_cm⁻¹": 396, "mean_phonon_frequency_by_r²SCAN_in_cm⁻¹": 256, "ratio_of_the_lowest_phonon_gap's_upper_edge_to_its_lower_(1_if_there_is_no_gap)_by_r²SCAN": 1, "zero-point_energy_by_r²SCAN_in_meV_per_atom": 47.6, "vibrational_entropy_at_298_K_by_r²SCAN_in_J/(K·mol_of_atoms)": 22.7, "harmonic_heat_capacity_at_298_K_by_r²SCAN_in_J/(K·mol_of_atoms)": 21.8}, "notes_on_the_results": {"notes": ["Stability: no mode is imaginary at the wavevectors that were calculated, and the interpolation finds none between them, though it can miss a weak instability to a uniform strain.", "At Γ the optical modes are at 133 (×2), 196, 196 (×2), 268, 280 (×2), 301, 314 (×2), 314, 344 (×2) and 345 cm⁻¹. The whole spectrum's top is 396 cm⁻¹.", "On the zone's boundary, where a wave doubles the cell, the lowest mode at each point is 75 cm⁻¹ at Z, 159 cm⁻¹ at R, 170 cm⁻¹ at X, 170 cm⁻¹ at M and 179 cm⁻¹ at A. The softest has 63% of its kinetic energy on Zr and 28% on Si, and moves the atoms mostly perpendicular to c. Si moves furthest.", "The spectrum has no gap wider than 6 cm⁻¹.", "The mean frequency is 256 cm⁻¹. By element it is 189 for Zr, 304 for Si and 275 for S. At 298 K the root-mean-square displacement along one axis, averaged over all directions, is 0.058 Å for Zr, 0.066 Å for Si and 0.067 Å for S.", "The zero-point energy is 47.6 meV per atom, and the vibrational free energy, with it, is 17 meV per atom at 298 K, −82 at 600 K and −271 at 1000 K. At 298 K the entropy is 22.7 and the heat capacity at constant volume 21.8 J/(K·mol of atoms), which is 87% of 3R. These leave out anharmonicity, thermal expansion and the electrons' part.", "Along (ζ, 0, 0), ζ = 0: 0 (×3), 133 (×2), 196, 196 (×2), 268, 280 (×2), 301, 314 (×2), 314, 344 (×2), 345; ζ = 1/8*: 51, 58, 84, 140, 146, 181, 209, 228, 264, 280, 280, 300, 310, 314, 319, 343, 343, 349; ζ = 1/4*: 100, 111, 151, 156, 173, 178, 240, 255, 267, 274, 278, 300, 302, 322, 327, 340, 341, 360; ζ = 3/8*: 142, 152, 170, 176, 196, 198, 244, 248, 271, 281, 286, 302, 320, 322, 331, 337, 342, 367; ζ = 1/2: 170 (×2), 173 (×2), 208 (×2), 238 (×2), 274 (×2), 311 (×2), 311 (×2), 340 (×2), 358 (×2).", "Along (ζ, ζ, 0), ζ = 0: as above; ζ = 1/8*: 69, 71, 120, 146, 157, 182, 203, 255, 260, 277, 280, 303, 313, 314, 318, 342, 345, 350; ζ = 1/4: 124, 134, 170, 186, 189, 194, 214, 244, 261, 282, 305, 313, 314, 320, 332, 336, 336, 367; ζ = 3/8*: 158, 175, 186, 186, 191, 201, 215, 247, 259, 260, 284, 291, 313, 324, 334, 339, 382, 387; ζ = 1/2: 170 (×2), 191 (×2), 192 (×2), 213 (×2), 261 (×2), 285 (×2), 313 (×2), 344 (×2), 395 (×2).", "Along (0, 0, ζ), ζ = 0: as above; ζ = 1/8*: 22 (×2), 32, 130 (×2), 192, 198 (×2), 269, 278 (×2), 300, 314, 315 (×2), 344 (×2), 346; ζ = 1/4*: 44 (×2), 62, 120 (×2), 180, 202 (×2), 273, 275 (×2), 296, 314, 317 (×2), 343 (×2), 349; ζ = 3/8*: 63 (×2), 87, 107 (×2), 165, 206 (×2), 271 (×2), 277, 292, 313, 320 (×2), 343 (×2), 351; ζ = 1/2: 75 (×2), 98 (×2), 99, 156, 208 (×2), 270 (×2), 280, 290, 313, 321 (×2), 343 (×2), 352."]}, "run_times": {"this_calculation": ["r²SCAN single point (6 atoms, 1,024 k-points): 16 s on 4 vCPUs (Intel Xeon).", "r²SCAN single point, 25 runs: from 9 s (6 atoms, 1,024 k-points) to 78 s (24 atoms, 256 k-points) on 16 vCPUs, summing to 13 min.", "phonopy, phonon spectrum and thermal properties from given force constants (6 atoms): 2 s on 4 vCPUs (AMD EPYC).", "phonopy, phonon dispersion from given force constants (6 atoms): 2 s on 4 vCPUs (AMD EPYC).", "Together these used 3.4 vCPU-hours."]}}